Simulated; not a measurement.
{"formula": "V2Co9Al", "space_group": "P4/mmm", "property": "magnetocrystalline anisotropy and orbital moments", "method": {"name": "r²SCAN with spin–orbit coupling, in the projected form, by second variation, summed by tetrahedra, without the spins' canting", "program": "dft", "known_error": "On 20 ferromagnetic metals in our tests, given their measured structures and orders, it had the measured easy direction for 16 and the anisotropy constant within a factor of two for 10, but another order can reverse its sign. r²SCAN has no unique form for spins that can tilt. On 60 random magnets with small cells, in the DFT code but with smearing, older PAW data and coarser k-meshes, the spin–orbit part in its multicollinear form, which we trust less, differed from the projected form's by a median of 21%, and had the other sign for 6."}, "notes": ["The anisotropy field is 2K/M, the magnetic hardness is √(K/μ₀M²), and the bound on the energy product is for a coercivity as large as that field.", "The anisotropy is for 0 K, and includes the dipolar energy. We haven't tested the orbital moments against measurements.", "The remaining notes are on the crystal's structure and ground state.", "r²SCAN puts the magnetic metals Cr, Fe and Co too low in energy beside many of their compounds, so one that has been made can seem unstable, most of all where that element is among its competing phases.", "r²SCAN can give a metal moments that are too large, or that the real one lacks, and can choose the wrong order."], "structure": {"cell": {"a": 3.557, "c": 10.443}, "sites": [["V", "2g", 0, 0, 0.3313], ["Co", "1c", 0.5, 0.5, 0], ["Co", "2e", 0, 0.5, 0.5], ["Co", "2h", 0.5, 0.5, 0.3338], ["Co", "4i", 0, 0.5, 0.1699], ["Al", "1a", 0, 0, 0]], "relaxed_in": "r²SCAN", "starting_structure": "a calculated one from the Alexandria database"}, "values": {"anisotropy_constant_MJ_per_m3": 0.22, "anisotropy_energy_meV_per_magnetic_atom": 0.017, "easy_axis": "c", "direction_is_clear_of_the_k_point_error": true, "anisotropy_field_T": 0.8, "magnetic_hardness_parameter": 0.75, "bound_on_the_energy_product_kJ_per_m3": 99, "spin_magnetisation_T": 0.71, "orbital_moments_μB": {"spins along c": {"V": -0.018, "Co1": 0.061, "Co2": 0.056, "Co3": 0.05, "Co4": 0.055}, "spins along a": {"V": -0.016, "Co1": 0.063, "Co2": 0.054, "Co3": 0.058, "Co4": 0.054}}}, "ground_state": {"method": "r²SCAN", "program": "dft", "energy_above_hull_meV_per_atom": 102, "magnetic_order": "ferrimagnetic"}, "notes_on_the_results": {"notes": ["In the calculated order, spins are opposed in all of the Co4–V pairs at 2.45 Å and in none of the Co3–Co4 pairs at 2.47 Å. An element's sites are numbered as they come in the structure. The real crystal's pattern can be another.", "Spin–orbit coupling is added to the collinear state by second variation. In r²SCAN the spin moments within atomic spheres are V −1.24, Co1 1.57, Co2 1.21, Co3 1.36, Co4 1.28, Al −0.08 μB. The magnetic atoms are taken to be those of V, Co1, Co2, Co3 and Co4.", "The easy axis is c. Spins at right angles to it, along a, cost 0.0168 meV per magnetic atom more, so K = 0.225 MJ/m³, to within about 0.018 from the k-points and how they are summed.", "In meV per magnetic atom, the energy along a less that along c is made of +0.0182 from spin–orbit coupling in second variation with smearing, −0.0021 from removing the smearing and +0.0007 from the dipolar fields between the atoms (without a sample's shape). Half the change in each element's spin–orbit energy is V −0.0016, Co +0.0203, Al −0.0001. That splits what two elements cause together equally between them, and would add up to the first part if second order were exact.", "Orbital moments are means over a site's atoms, projected on orthogonalised (Löwdin) atomic orbitals, in second variation, and positive where parallel to the atom's spin.", "The dipolar part is summed over the spin density of the run without spin–orbit coupling. It leaves out each atom's field on itself, taking an atom to be all the points that lie nearest to it.", "In its projected form, r²SCAN sees the spin density only along the direction that is being tested, so a tilt of the spins away from that direction has no exchange field. Symmetry lets the spins cant when they lie along some of these directions. The projected form leaves out the energy of that canting, which can exceed the whole anisotropy, and reverse its sign.", "The finest k-mesh has 2,304 points. The directions' energies are summed on it by tetrahedra, which have no smearing but converge more slowly with the k-mesh. The density, the spin and orbital moments and the elements' shares have a Gaussian smearing of 0.1 eV. The PAW data and the cutoff, of 561 eV, are the defaults of the DFT code."]}, "run_times": {"this_property": ["r²SCAN single point (12 atoms, 288 k-points, spin-polarised): 43 s on 4 vCPUs (Intel Xeon).", "NumPy and SciPy, dipolar sum over the spin density: 8 s on 4 vCPUs (Intel Xeon).", "r²SCAN single point with force-theorem magnetic anisotropy, continued from the converged state (12 atoms, 288 k-points, 2,304-point k-mesh for the non-self-consistent bands, spin-polarised): 5.9 min on 4 vCPUs (Intel Xeon).", "Together these used 27 vCPU-minutes."]}}